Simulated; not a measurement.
{"formula": "Nd3CuSnS7", "space_group": "P6_3", "property": "electric field gradients and quadrupole couplings", "method": {"name": "r²SCAN", "program": "our DFT code", "known_error": "In our tests on 74 crystals, 83 quadrupole couplings of various elements lay typically 10% from the measured ones, and within 25% four times in five, though small ones can be far off."}, "notes": ["The gradients are for atoms at rest. Vzz is the tensor's principal value of largest size. A coupling is the size of eQVzz/h, for the isotope's tabulated quadrupole moment Q (Stone, IAEA, INDC(NDS)-0833, 2021). A site's number counts its element's sites in the structure's order.", "Spin–orbit coupling is left out, which can move the gradients at and beside Sn. In our tests it moved some heavy elements' by next to nothing, and Bi's in Bi₂Se₃ by over half.", "Any hyperfine field from the 4f moments of Nd is left out.", "The remaining notes are on the crystal's structure and ground state.", "Nd is calculated as trivalent, with its 4f electrons held in the core, so their moment and levels are left out. Its PAW file is pslibrary's, regenerated with an added f projector that was set by agreement with VASP.", "r²SCAN puts Cu's and Ag's filled d levels too high, so such a compound's gap is typically 0.6 to 1.1 eV too narrow, and can close.", "The ground state's values with spin–orbit coupling are our DFT code's without it, plus the changes that VASP finds in r²SCAN, since our DFT code can't add it with our PAW files that hold 4f electrons in the core."], "values": {"sites": {"Nd": {"Vzz_1e21_V_per_m2": null}, "Cu": {"Vzz_1e21_V_per_m2": 8.58, "asymmetry": 0.0, "Vzz_axis": "along c", "isotope": "63Cu", "quadrupole_coupling_size_MHz": 45.7, "highest_NQR_line_MHz": 22.8}, "Sn": {"Vzz_1e21_V_per_m2": -3.06, "asymmetry": 0.0}, "S1": {"Vzz_1e21_V_per_m2": 13.2, "asymmetry": 0.0, "isotope": "33S", "quadrupole_coupling_size_MHz": 22.2, "highest_NQR_line_MHz": 11.1}, "S2": {"Vzz_1e21_V_per_m2": 11.9, "asymmetry": 0.11, "isotope": "33S", "quadrupole_coupling_size_MHz": 20.0, "highest_NQR_line_MHz": 10.0}, "S3": {"Vzz_1e21_V_per_m2": 3.27, "asymmetry": 0.58, "isotope": "33S", "quadrupole_coupling_size_MHz": 5.48, "highest_NQR_line_MHz": 2.89}}}, "structure": {"cell": {"a": 10.079, "c": 6.232}, "sites": [["Nd", "6c", 0.144, 0.3589, 0], ["Cu", "2a", 0, 0, 0.0827], ["Sn", "2b", "1/3", "2/3", 0.4294], ["S", "2b", "1/3", "2/3", 0.8096], ["S", "6c", 0.0875, 0.568, 0.26], ["S", "6c", 0.1054, 0.2545, 0.5607]], "relaxed_in": "r²SCAN", "starting_structure": "a calculated one from the Materials Project"}, "ground_state": {"method": "r²SCAN", "program": "our DFT code", "energy_above_hull_meV_per_atom": 0, "magnetic_order_without_4f_moments": "none"}, "notes_on_the_results": {"notes": ["In 10²¹ V/m², Vzz comes out as −9.66 (asymmetry 0.71) at Nd. That isn't given as a value, since the 4f electrons are frozen as a round shell, which leaves out their own gradient.", "By Löwdin's projections, Cu's d orbitals hold 9.75 electrons, and dxy + dx²−y² − (dxz + dyz)/2 − dz² is −0.10, with z along the axis of Vzz. These counts move charge from anions to cations, so they compare only between sites with like neighbours, and to about 0.03 electron. A positive imbalance makes Vzz more positive, but uneven p orbitals, which aren't counted, often outweigh it."]}, "run_times": {"this_property": ["Our DFT code, r²SCAN single point with electric field gradients (24 atoms, 96 k-points): 13 s on 16 vCPUs (AMD EPYC).", "Our DFT code, r²SCAN single point (24 atoms, 96 k-points): 19 s on 16 vCPUs (AMD EPYC).", "Together these used 8.5 vCPU-minutes."]}}